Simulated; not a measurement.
{"material": "amorphous SiO₂/largely crystalline HfO₂ with an oxide layer of 75% Zr and 25% Sn", "family": "dipole layers between amorphous silica and largely crystalline hafnia", "design": {"dopant": "Zr", "codopant": "Sn", "share": 25}, "added_cations_1e14_per_cm2": {"Sn": 1.81, "Zr": 5.44}, "method": "Learned potentials made this structure. NEP89 quenched the two films, and PET-MAD relaxed them, and then, with every mass set to 25 u, melted the middle of the stack at 5000 K, held it at 3200 K for 4.5 ps, cooled it to 1400 K in 9 ps and then to 100 K, and relaxed it. r²SCAN in our DFT code at 500 eV (PAW, Γ point, dipole correction) then relaxed it for up to 12 steps, towards 0.12 eV/Å. Atoms tagged 0 stayed where the potentials put them, and those tagged 2 moved as one body. The undoped stacks' and crystalline oxides' values were calculated beforehand in our DFT code, with the same PAW files. A threshold shift is the vacuum step of a blank, which is the same stack with a layer of HfO₂, less this stack's.", "check_against_measurements": {"summary": "This method missed its check against measured shifts twice. At first, against the stack with no layer, only three of La, Al, Y, Mg and Sc had the right sign, where four were asked. The blank was brought in after that, and Ti, Ta, Sr and three lanthanides were tried, the last with Y standing in for them in the melt. Differences between layers were then 0.32 V off (root mean square), where 0.25 was allowed and predicting no change gives 0.44. Against the blank, ten of the 11 shifts were too negative, and two of the three measured as positive weren't reproduced. The most negative shift was about twice the largest reported for it, and for the four new elements with negative measured shifts, differences were no better than predicting none. So the check supports a large change's direction, and not its size. Most measured doses are unknown, and two values are inferred from abstracts. The other elements, and the gap, thickness and energy, are unchecked.", "properties": {"threshold shift": {"bar": "missed, with differences between layers 0.32 V off, where 0.25 was allowed and predicting no change gives 0.44, and two of three measured positive shifts not reproduced", "least_change_taken_as_resolved": "0.75 V"}}}, "limits": "There is no silicon channel, gate metal or fixed charge, and the layer was put at the interface by hand. The potentials have no explicit long-range electrostatics. PET-MAD's energies favour large dipoles more than r²SCAN's do, so it probably exaggerates differences between layers. The slab's free faces can set its gap. The melt's height is fixed by an assumed volume for each oxide, which the added thickness mostly repeats.", "zero_of_the_shifts": "The blank only adds HfO₂ to HfO₂, which should shift nothing, yet its vacuum step lies 0.26 ± 0.05 V from that of the stack with no layer, for an unknown cause. So the zero of these shifts is unsure by about that much, and those from the blank were mostly more negative than the measured ones. This layer's mean shift is negative from the blank and positive from the stack with no layer, so the calculation doesn't show which way it moves a threshold.", "cells": 124, "threshold_shift_V": {"mean": -0.15, "standard_error": 0.069}, "added_thickness_angstrom": {"mean": 2.7, "standard_error": 0.026}, "slab_gap_r2SCAN_plus_HSE06_opening_eV": {"mean": 4.321, "standard_error": 0.071}, "energy_per_cation_from_crystalline_oxide_eV": {"mean": 0.458, "standard_error": 0.032}, "single_cells_shifts_V": [1.83, -1.06, 0.02, -0.07, -0.11, 1.15, -1.19, -0.36, -1.28, 0.62, -0.98, -0.83, -1.09, -1.35, 0.48, -1.48, -0.49, 0.56, 0.08, -1.51, -0.4, -0.44, 0.32, -0.0, 0.54, -0.42, -0.66, -0.9, 0.19, 0.03, -1.43, -1.12, 1.24, 0.53, -0.5, -1.28, -1.29, -0.22, 0.5, -0.6, 0.05, -0.81, -0.63, -1.86, -0.53, 0.59, 1.5, 0.36, 0.04, -0.07, 0.09, 1.51, 0.48, -0.85, -1.16, -0.79, 0.47, 0.22, -0.8, -0.32, -0.79, -1.33, -0.7, -0.38, 0.35, 0.29, -1.25, 0.27, -0.23, 1.1, 0.84, 0.55, -0.6, 0.39, 0.24, -0.46, -0.3, -0.17, 0.12, 0.09, -1.37, 0.14, -0.27, -0.56, 0.35, -0.6, 1.1, 0.48, 0.77, 0.75, -0.21, 0.06, -1.12, 0.23, -0.17, 0.3, -0.81, 0.09, -0.37, 0.02, 1.04, -0.37, 0.39, 0.3, 0.88, -0.45, 0.44, -0.52, -0.6, -0.73, 1.92, -0.2, -0.34, -1.08, -0.06, 0.32, -1.69, 1.4, 0.46, 0.15, -0.22, -0.27, 0.33, -1.11], "report": "Means over 124 cells, each ± its standard error. Learned potentials melted, quenched and relaxed them, and r²SCAN relaxed their middles further.\nLeft out: 4 because the gap was under 0.2 eV.\nThreshold shift from the blank: −0.15 ± 0.07 V. Single cells scatter by 0.77 V, with quartiles of −0.67, −0.17 and +0.35 V.\nThat is a dipole of −0.06 ± 0.03 D for each added cation, counted positive where the hafnia's side is positive.\nFrom the stack with no layer, the shift would be +0.11 ± 0.07 V. The check against measurements didn't settle which zero is better. The two zeros give opposite signs here.\nFormal ionic charges on the same atoms, with no electronic screening, would give −0.82 ± 0.36 V from the blank.\nIn 4 of the cells, HSE06 at fixed atoms moves the shift by +0.02 ± 0.03 V. That isn't included.\nNo measured shift was compared for Sn.\nNo measured shift was compared for Zr.\nSn: effective coordination number 4.8, with Sn–O bonds of 2.02 Å. Of its oxygens, 36% also bind Si and 45% Hf. Its depths have a standard deviation of 1.9 Å.\nZr: effective coordination number 5.1, with Zr–O bonds of 2.07 Å. Of its oxygens, 33% also bind Si and 57% Hf. Its depths have a standard deviation of 1.7 Å.\nAgainst the stack with no layer, Si–O–Si bridges change by −2.1 ± 0.2 a cell, and oxygens on just one Si by +4.3 ± 0.4. Against the blank, whose HfO₂ itself opens about two bridges, they change by −0.1 ± 0.2 and +0.3 ± 0.4.\nCells with an O–O bond: 2.\nThickness added to the stack with no layer: +2.70 ± 0.03 Å. The melt was held 2.69 Å taller, by an assumed 37.1 Å³ for each added cation with its oxygen, so this thickness mostly repeats an input.\nGap of the whole slab: 4.32 ± 0.07 eV, against 5.09 in the blank. It is r²SCAN's mean of 3.24 eV, plus the 1.08 eV that HSE06 adds in 4 of the cells.\nIn r²SCAN the highest filled state lies 95% on O, with 33% in the two unmelted outer layers. In r²SCAN the lowest empty state lies 52% on O, 28% on Sn, 9% on Hf, 9% on Zr, with 6% in the two unmelted outer layers. A state's shares are as our DFT code divides it among the atoms, and another division would give other shares.\nEnergy to take in a cation from SnO₂ (space group 136, relaxed in r²SCAN in VASP) and ZrO₂ (space group 14, relaxed in r²SCAN in VASP): +0.46 ± 0.03 eV. It includes what the fast quench leaves in the glass.\nr²SCAN's root mean square force on the melted atoms was 0.21 eV/Å before it relaxed them. The largest force left in a cell has a median of 0.10 eV/Å, and is at most 3.34.", "run_times": ["melt and quench of 2 cells with the learned potential PET-MAD, 64 runs (168 atoms): 4,384 to 7,392 s each on 4 vCPUs (AMD EPYC).", "r²SCAN relaxation in our DFT code, 128 runs (168 atoms): 112 to 1,447 s each on 16 vCPUs (AMD EPYC, Intel Xeon).", "HSE06 single point in our DFT code, 4 runs (168 atoms): 461 to 690 s each on 16 vCPUs (AMD EPYC, Intel Xeon)."]}